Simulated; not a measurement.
{"step": "Si2H6* → 2 SiH3*", "covered_by": "F*, 12 in the cell, or 10.8 a nm²", "face": "Mo(321)", "about": "Part of a network of reactions for the thermal atomic layer deposition of Mo on itself. The slab was cut from the crystal at rev-vdW-DF2's lattice (a = 3.149 Å), and is 8.2 Å thick, with its lowest 45% of atoms held. It has narrow (110) terraces, between close-packed steps. In rev-vdW-DF2's tests of this slab with Cl, CO and an adatom, a finer k-mesh than the energies' moved an energy of adsorption by up to 0.02 eV (0.9%), a wider cell (where the site was the same) by 0.010 eV (0.5%), and more held layers by 0.007 eV (0.4%), where the percentages are of those energies' mean size.", "method": "Plane-wave PAW DFT in our DFT code. rev-vdW-DF2 made the structures and vibrations, from starts that learned potentials proposed, and r²SCAN+rVV10, optB88-vdW and RPBE are single points on those structures. optB88-vdW is close kin to rev-vdW-DF2, so their agreement shows little. RPBE has no dispersion, so it binds large fragments too weakly, to the slab and to each other. A star marks what is adsorbed. Energies are electronic, with no zero-point energy unless they say so. PET-MAD ran with D3 dispersion. The slab is Mo66, with its lowest 30 atoms held, in a cell of 1.11 nm² by 25 Å, with a dipole correction. Its k-mesh is 2×2 shifted for structures and 3×3 for energies, which are extrapolated from a Gaussian smearing of 0.2 eV. Each energy had a search for lower electronic states. rev-vdW-DF2's also tested for a magnet, and the other methods have spin only where it found one. In a bond or a structure the slab's atoms are marked (s) and the layer's (l), and z is from the slab's highest atom under the layer alone. Atoms count as bonded within 1.22 times the sum of their covalent radii plus 0.1 Å, and hollows of different stacking aren't told apart. Wavenumbers are with the slab held still, so by the reduced mass the stretch of a bond to one of its atoms is too low, by up to about half where that atom is much the lighter. The layer is held still too, so the stretch of a heavy atom's bond to one of its light atoms can be several times too low. The layer's copies are spectators, and whatever the equation names is added to them. Every structure has that same count, which stay whole on the slab but are arranged anew, and its energy is taken against the layer alone, as its own search arranged it, which needn't be the lowest way. What is added can squeeze the spectators into the rest of a small cell, which can cost more than on a wide face at this coverage. Only a metal atom that is added, bare or in a complex, may bond to spectators, and not if one of its ligands is their like. Any other bond to one counts as another species, and so as another step. Whether such a layer would form, or last at a process's temperature, isn't tested here. Each reactant and product is at its lowest found, in a cell of its own with the whole layer. But Si2H6* was sought by landing the free molecule, so a lower form may lie behind a barrier. A path may pass through such a form, and the values still count from the given one.", "the_layer_alone_in_rev-vdW-DF2": {"copies_by_their_bonds": {"F to 2 Mo": 6, "F to 3 Mo": 6}}, "search": "The learned potential PET-MAD began 18 scans and 40 guesses with the bonds half made, tried tops in 32 further arrangements of the spectators, and refined the lowest. DFT tried 1 of its lowest paths, and a lower one may exist. Moves between sites, of the spectators too, are taken to be faster than the step.", "known_errors": ["Against 15 barriers of small molecules on Ru, Rh, Ir and NiAl, derived from measurements (three are those of functionals that match molecular beams, one of them RPBE), the mean absolute error was 0.41 eV (46% of the mean size) in rev-vdW-DF2, 0.50 (55%) in r²SCAN+rVV10, 0.35 (39%) in optB88-vdW and 0.16 (18%) in RPBE. On average rev-vdW-DF2 put the 7 from the gas 0.56 eV (77%) too low, the 5 splittings on the surface 0.29 eV (31%) too low and the 3 recombinations 0.28 eV (22%) too high. In rev-vdW-DF2, 29 differences between them of over 0.2 eV (0.87 on average) were 58% off, and 86% had the right sign. So rev-vdW-DF2 missed our pass mark (0.2 eV and 25%, with differences under 50% off and 85% right in sign). RPBE met it. Trends between faces are barely tested. No measured case had a halogen, a precursor or a large ligand, or was on Mo or a silicide.", "That check is of clean faces. Among spectators only two values were checked, water's binding among O on Ru and CO's barrier to burning among O on Rh (with 0.44 of a layer, against the measured 0.5), and the mean absolute error was 0.18 eV (20% of the mean size) in rev-vdW-DF2, 0.33 (37%) in r²SCAN+rVV10, 0.18 (21%) in optB88-vdW and 0.27 (30%) in RPBE. These are too few for a pass.", "A lower arrangement may exist. A fragment that is no step's reactant has seldom had such a start.", "Of 161 random states and tops on covered faces, a search twice as long from another seed found one lower by over 0.1 eV for 29 (18%), by 1.12 eV at most, and only a higher one for 25. It found one for 1 of the 2 that had none.", "In 14 random cases with no spin in the narrower cells, VASP's r²SCAN+rVV10 gave the saddles' heights over their two ends within 0.008 eV of this program's on average (1.0% of their mean size), and 0.04 eV at worst."], "outcome": "The top is a saddle that was converged on DFT's forces, with a negative curvature along its mode. DFT relaxations from its two sides gave the structures before and after it. Those could stop at 0.05 eV/Å, so either may be a shelf and no true minimum.", "top_above_the_reactants_eV": {"covered": {"rev-vdW-DF2": 0.73, "r²SCAN+rVV10": 0.82, "optB88-vdW": 0.69, "RPBE": 0.76, "range": "0.13 eV, 17% of their mean size (0.13 eV without RPBE)"}}, "top_above_the_free_molecule_eV": {"covered": {"rev-vdW-DF2": -0.58, "r²SCAN+rVV10": -0.79, "optB88-vdW": -0.29, "RPBE": 1.09, "range": "1.88 eV, 273% of their mean size (0.50 eV without RPBE)", "signs": "differ, but only by RPBE's"}}, "top_above_the_products_eV": {"covered": {"rev-vdW-DF2": 1.1, "r²SCAN+rVV10": 1.22, "optB88-vdW": 1.12, "RPBE": 1.14, "range": "0.12 eV, 10% of their mean size (0.12 eV without RPBE)"}}, "reaction_energy_eV": {"clean": {"rev-vdW-DF2": -2.23, "r²SCAN+rVV10": -2.43, "optB88-vdW": -2.09, "RPBE": -2.03}}, "entrance": {"about": "A rough estimate of what it costs to get through the layer. PET-MAD pressed the molecule through the layer onto the slab and lifted it off in several ways, and DFT relaxed only the highest point of the lowest one or two, with the height of its centre held and springs that keep its bonds from stretching far, which can raise it. A point whose layer then moved by over 0.8 Å is passed over, so the easiest way in may be lower. It lay 1.8 Å from the slab. That is no saddle, it includes any rearranging of the layer, and the factor has no entropy. In rev-vdW-DF2 it takes 0.5 eV/Å to hold it there, so it's on a steep slope, and the top lies elsewhere. The layer moved by up to 0.8 Å in that relaxation, so a point further in may lie higher.", "above_the_free_molecule_eV": {"r²SCAN+rVV10": 0.2, "optB88-vdW": 0.46, "RPBE": 1.93, "signs": "agree"}, "°C": [200, 300, 400], "log10_Boltzmann_factor": {"rev-vdW-DF2": [-3.8, -3.2, -2.7], "r²SCAN+rVV10": [-2.1, -1.7, -1.5], "optB88-vdW": [-5.0, -4.1, -3.5], "RPBE": [-20.6, -17.0, -14.5], "range": [18.5, 15.3, 13.0], "range_without_RPBE": [2.9, 2.4, 2.0]}}, "rates": {"about": "By transition-state theory, at kT/h over the highest in free energy of the top and the two sides, with no tunnelling, diffusion or count of equivalent paths. Where two fragments meet, a constant is per site, and is to be multiplied by both coverages. The adsorbate's atoms vibrate harmonically on a rigid slab, with imaginary modes and those under 50 cm⁻¹ raised to that, which understates the entropy of what is loosely bound. They leave out the layer's own vibrations and the entropy of its arrangements.", "°C": [200, 300, 400], "forward": {"rev-vdW-DF2_zero_point_change_to_the_top_eV": -0.01, "rev-vdW-DF2_prefactor_over_the_top_at_300_°C_per_s": "6.8e+12", "log10_rate_constant_per_s": {"rev-vdW-DF2": [5.2, 6.5, 7.5], "r²SCAN+rVV10": [4.2, 5.8, 6.8], "optB88-vdW": [5.6, 6.9, 7.8], "RPBE": [4.8, 6.3, 7.3], "range": [1.4, 1.1, 1.0], "range_without_RPBE": [1.4, 1.1, 1.0]}}, "backward": {"rev-vdW-DF2_zero_point_change_to_the_top_eV": -0.01, "rev-vdW-DF2_prefactor_over_the_top_at_300_°C_per_s": "3.2e+12", "log10_rate_constant_per_s": {"rev-vdW-DF2": [0.9, 2.9, 4.3], "r²SCAN+rVV10": [-0.4, 1.9, 3.4], "optB88-vdW": [0.7, 2.7, 4.2], "RPBE": [0.5, 2.6, 4.0], "range": [1.3, 1.0, 0.9], "range_without_RPBE": [1.3, 1.0, 0.9]}}, "from_the_gas": {"about": "Of an ideal gas that is trapped at every collision, and then either leaves or takes this step, on 15 sites a nm². It assumes a free way to where the path begins, which may be a ready hole in the layer, so the real chance may be orders of magnitude lower, as by the entrance's factor.", "collisions_per_site_and_s_at_10_Pa": [10000.0, 9300.0, 8600.0], "log10_chance_per_collision_if_the_way_in_is_free": {"rev-vdW-DF2": [-0.2, -0.8, -1.4], "r²SCAN+rVV10": [0.0, 0.0, -0.2], "optB88-vdW": [-2.8, -3.2, -3.5], "RPBE": [-17.5, -15.4, -13.9], "range": [17.5, 15.4, 13.7], "range_without_RPBE": [2.8, 3.2, 3.3]}}}, "in_rev-vdW-DF2": {"apart": {"Si2H6*": "Si to 3 Mo (×2); H to 2 Mo; H to 1 Mo (×2)", "SiH3*": "Si to 4 Mo; H to 1 Mo"}, "along_the_path": {"before": {"eV_against_the_top_on_the_structures_mesh": -0.71, "parting_Si1–Si5_Å": 2.83, "bonded": "Si to 3 Mo (×2); H to 2 Mo; H to 1 Mo (×2)"}, "top": {"eV_against_the_top_on_the_structures_mesh": 0.0, "parting_Si1–Si5_Å": 3.1, "bonded": "Si to 4 Mo; H to 1 Mo (×3); Si to 2 Mo"}, "after": {"eV_against_the_top_on_the_structures_mesh": -0.04, "parting_Si1–Si5_Å": 3.44, "bonded": "Si to 4 Mo; H to 1 Mo (×3); Si to 2 Mo"}}, "at_the_top": {"bonds_to_the_slab_Å": {"Si1–Mo(s)": [2.55, 2.64, 2.71, 3.12], "H2–Mo(s)": [1.91], "H3–Mo(s)": [1.89], "Si5–Mo(s)": [2.57, 2.69], "H7–Mo(s)": [1.9]}, "own_bonds_Å": {"Si1–H2": 1.61, "Si1–H3": 1.66, "Si1–H4": 1.49, "Si5–H6": 1.49, "Si5–H7": 1.65, "Si5–H8": 1.5}, "bader_charge_e": -0.41, "bader_charges_e": {"Si1": 1.35, "H2": -0.52, "H3": -0.52, "H4": -0.58, "Si5": 1.62, "H6": -0.61, "H7": -0.55, "H8": -0.61}, "work_function_eV": {"the_layer_alone": 5.55, "with_it": 5.87}, "wavenumbers_cm-1": "81i 153 155 179 278 300 458 490 499 535 629 637 783 843 939 1017 1219 1317 1331 1388 1556 2122 2135 2185", "to_the_nearest_spectators_Å": ["H2–F(l) 2.29", "H6–F(l) 2.37", "Si1–F(l) 2.93"], "structure_Å": "Si1 0.00 0.00 0.75; H2 -1.60 -0.06 0.94; H3 -0.10 1.65 0.92; H4 0.27 -0.43 2.16; Si5 2.78 -1.22 1.33; H6 1.94 -2.25 2.00; H7 4.16 -2.09 1.04; H8 3.32 -0.35 2.42; Mo(s) -0.82 -0.62 -1.68; Mo(s) 0.27 1.91 -0.91; Mo(s) 2.19 0.01 -0.85; Mo(s) -2.76 -1.27 0.02; Mo(s) 4.24 -1.84 -0.84; F(l) -3.78 -0.32 1.57; F(l) 0.33 -3.95 1.60; F(l) -1.70 -2.25 1.55"}}, "notes": ["In RPBE the reactant lies above the free molecule at this structure, so barriers and rates from that state mean little there."], "doubts": ["Some of these results are doubtful; see the notes after them."], "notes_on_the_results": {"doubts": ["In rev-vdW-DF2 3 of 8 starts of Si2H6* didn't stay as they were. The lowest of those became SiH3SiH2* + H*, 0.89 eV above the given state, which may be short-lived.", "On PET-MAD 16 of 56 starts of Si2H6* broke up, so it may split where it reaches the slab, as most of those starts put it in a ready hole in the layer. Its state is only the lowest that stayed whole.", "In rev-vdW-DF2 2 of 3 starts of Si2H6* on the clean face didn't stay as they were. The lowest of those became 2 SiH* + 4 H*, 3.87 eV below the given state, which may be short-lived.", "On PET-MAD 40 of 40 starts of Si2H6* on the clean face broke up, so it may split as it lands. Its state is only the lowest that stayed whole.", "In rev-vdW-DF2 the minimum just after the top is shallow, and lies about 1.06 eV above the products' own states. The way on from there wasn't followed, so the barrier may be too low."]}, "run_times": ["a search for a fragment's layers with the learned potential PET-MAD (92 atoms): 2,393 s on 16 vCPUs (AMD EPYC).", "anneals by molecular dynamics, and relaxations with a learned potential, and not DFT (78 atoms): 131 s on one shared H100.", "relaxations with a learned potential, and not DFT (78 atoms): 2 s on one shared H100.", "rev-vdW-DF2 relaxation of a slab in our DFT code, 5 runs (78 atoms): 88 to 220 s each on 16 vCPUs (AMD EPYC, Intel Xeon).", "rev-vdW-DF2 single point on a slab in our DFT code, with a search for lower electronic states, 3 runs (78 to 86 atoms): 23 to 1,456 s each on 16 vCPUs (AMD EPYC, Intel Xeon).", "a search for a fragment's poses with the learned potential PET-MAD (74 atoms): 221 s on 16 vCPUs (AMD EPYC).", "a search for a fragment's poses among spectators with the learned potential PET-MAD (86 atoms): 873 s on 16 vCPUs (AMD EPYC).", "a search for a step's saddles with the learned potential PET-MAD (86 atoms): 1,968 s on 16 vCPUs (AMD EPYC).", "rev-vdW-DF2 search for a saddle and its ends in our DFT code, with the learned potential PET-MAD choosing the steps (86 atoms): 629 s on 16 vCPUs (Intel Xeon).", "r²SCAN+rVV10 single point on a slab in our DFT code, with a search for lower electronic states, 2 runs (78 to 86 atoms): 198 to 359 s each on 16 vCPUs (AMD EPYC).", "optB88-vdW single point on a slab in our DFT code, with a search for lower electronic states, 2 runs (78 to 86 atoms): 65 to 85 s each on 16 vCPUs (AMD EPYC).", "RPBE single point on a slab in our DFT code, with a search for lower electronic states, 2 runs (78 to 86 atoms): 56 to 103 s each on 16 vCPUs (AMD EPYC, Intel Xeon).", "rev-vdW-DF2 force constants of an adsorbate by finite differences in our DFT code, 2 runs (86 atoms): 486 to 561 s each on 16 vCPUs (AMD EPYC, Intel Xeon)."]}